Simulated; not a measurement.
{"formula": "SrV3O8", "space_group": "C2/m", "property": "surface energy and band edges", "of": {"face": "(1 0 1)", "termination": "2 O, with 2 O at 0.29 Å and V at 0.78 Å beneath it as cut"}, "method": {"name": "r²SCAN+U (U = 1 eV on V) on a slab, with HSE06 for the band edges that are marked so", "program": "dft", "known_error": "Magnets with a gap are untested, and on ten faces of other crystals ionisation energies were on average 0.8 eV too low in r²SCAN and 0.4 eV off in HSE06, and up to 1.7 and 1.1 too low. No slab in those tests had a U."}, "notes": ["The slab was started in the crystal's magnetic order, and no other was tried at the face.", "The moments are sizes, for each element's outermost atoms, however deep those lie. Each is within a sphere whose radius is about 0.4 of its atom's shortest bond, so a change in that bond at the face changes the value by that alone.", "The cut parts a slightly buckled plane of atoms, and a face that ends in the whole plane can have very different values.", "The slab is bare and stoichiometric. A learned potential (PET-OMat) chose its cut and starting positions, from which r²SCAN+U relaxed it, with its middle held. A reconstruction may have been missed.", "The remaining notes are on the crystal's structure and ground state.", "r²SCAN+U can choose the wrong magnetic order, or give one to a crystal that really has none.", "A U can give moments to a compound with one d electron that really has none, as it does the metal SrVO₃, and VO₂, whose ions really pair."], "caution": "Some of these results are doubtful; see the notes after them.", "values": {"surface_energy_J_per_m2": 0.46, "ionisation_energy_eV": 6.48, "electron_affinity_eV": 5.54, "ionisation_energy_hse06_eV": 7.63, "electron_affinity_hse06_eV": 5.22, "gap_at_face_eV": 0.95, "tensile_surface_stress_averaged_over_directions_N_per_m": 1.7, "outer_atoms_move_out_from_slab_middle_A": {"O": {"least": -0.35, "greatest": -0.22}}, "moment_within_spheres_of_topmost_atoms_μB": {"V": 0.04}, "their_moment_within_spheres_in_the_crystal_μB": {"V": 0.02}}, "structure": {"cell": {"a": 8.429, "b": 5.587, "c": 7.197, "beta": 93.03}, "sites": [["Sr", "2a", 0, 0, 0], ["V", "2c", 0, 0, 0.5], ["V", "4i", 0.3689, 0, 0.7169], ["O", "4i", 0.2158, 0, 0.5473], ["O", "4i", 0.3, 0, 0.927], ["O", "8j", -0.0198, 0.2412, 0.697]], "relaxed_in": "r²SCAN+U (U = 1 eV on V)", "starting_structure": "a calculated one from the Open Quantum Materials Database", "slab": {"atoms": 72, "thickness_A": 16.0, "surface_cell": {"a": 5.59, "b": 11.37, "gamma": 90.0}}}, "ground_state": {"method": "r²SCAN+U", "program": "dft", "energy_above_hull_meV_per_atom": 10, "magnetic_order": "ferromagnetic", "kind_of_order_is_decided_in_this_method": false}, "notes_on_the_results": {"notes": ["Relaxing moves O atoms by up to 1.2 Å, so the values are of a face that has rearranged, and may no longer end as it was cut.", "In HSE06 the crystal and the slab may have their open shells in different states, so its band edges are less sure.", "The cut breaks 6.3 Sr–O (2.56 Å) and 3.1 V–O (1.83 Å) bonds per nm², besides 6.3 Sr–O (3.29 Å) contacts, for the two new faces together.", "In the slab's middle, the orbitals that have a U started from the crystal's own filling. Near its faces they went on from a thinner slab's, which had started from that too. The free atoms were slightly shaken. Some or all of the outer V ions ended in another filling than the crystal's. The outer ions' other fillings weren't searched, and one may lie lower.", "The remaining notes are on the crystal's structure and ground state.", "The magnetic order is undecided, since the lowest states are too close to rank with confidence.", "The gap depends on the order: in r²SCAN+U and on the same k-points, another state, with opposed spins and no net moment, has a gap that is 0.17 eV wider."]}, "run_times": {"this_property": ["The learned potential PET-OMat, first guess at the structure, which DFT may not use (12 atoms): 11 s on 4 vCPUs (Intel Xeon).", "The learned potential PET-OMat, screening and relaxations of candidate slabs, 3 runs (at most 96 atoms): from 3.6 min (1 face) to 11 min (12 faces) on 16 vCPUs (AMD EPYC), summing to 20 min.", "r²SCAN+U relaxation in a fixed cell, 4 runs (spin-polarised): from 46 s (12 atoms, 234 k-points, 7 steps) to 2.4 min (48 atoms, 10 k-points, cell with vacuum, 11 steps) on 16 vCPUs (AMD EPYC), summing to 6.3 min.", "r²SCAN+U single point, 2 runs (12 atoms, spin-polarised): 10 s (216 k-points) and 15 s (234 k-points) on 16 vCPUs (AMD EPYC).", "r²SCAN+U single point, 2 runs (48 atoms, 18 k-points, spin-polarised, cell with vacuum): 3.0 to 4.7 min each on 4 vCPUs (AMD EPYC).", "r²SCAN+U relaxation in a fixed cell, 4 runs (spin-polarised): from 89 s (24 atoms, 90 k-points, 8 steps) to 5.6 min (72 atoms, 15 k-points, cell with vacuum, 8 steps) on 16 vCPUs (AMD EPYC), summing to 13 min.", "r²SCAN+U single point, 6 runs (spin-polarised): from 23 s (24 atoms, 90 k-points) to 2.4 min (72 atoms, 18 k-points, cell with vacuum) on 16 vCPUs (AMD EPYC), summing to 7.2 min.", "r²SCAN+U single point with band energies, 3 runs (spin-polarised): from 9 s (12 atoms, 147 k-points, bands at 1 k-point) to 4.4 min (72 atoms, 18 k-points, bands at 22 k-points, cell with vacuum) on 16 vCPUs (AMD EPYC), summing to 8.3 min.", "r²SCAN+U single point with band energies (12 atoms, 48 k-points, bands at 1 k-point, spin-polarised): 11 s on 4 vCPUs (AMD EPYC).", "HSE06 single point with band energies (12 atoms, 48 k-points, bands at 5 k-points, spin-polarised): 27 s on 16 vCPUs (AMD EPYC).", "HSE06 single point, 2 runs (48 atoms, spin-polarised, cell with vacuum): 90 min (6 k-points) and 2.9 h (8 k-points) on 16 vCPUs (AMD EPYC).", "Together these used 86 vCPU-hours.", "These runs were for 3 cuts of its faces together."]}}